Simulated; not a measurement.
{"formula": "CdGa2SnAs4", "space_group": "I-42m", "property": "lattice thermal conductivity", "of": {"temperature_K": 300}, "method": {"name": "the phonons' Boltzmann equation with three-phonon, four-phonon and isotope scattering, and wave-like tunnelling between branches, on forces from r²SCAN+rVV10", "program": "The DFT code, phono3py 4.13 and FourPhonon 1.3, with our own scripts for the force constants", "known_error": "In our test of r²SCAN near 300 K on 44 crystals that are bonded in three dimensions, it lay typically 13% above single crystals' measured values and 50% above polycrystals', and one in ten was off by a factor of 2."}, "notes": ["The crystal is taken as perfectly ordered, and any mixing of its elements on one kind of site, as in a solid solution, would usually lower the conductivity, and greatly if their masses differ widely.", "The conductivity is a mean over directions, for the perfect lattice as it is at 0 K, whether or not that survives to this temperature.", "The force constants were fitted to the forces in 140 randomly displaced supercells, without the long-range forces of Born charges, for which the crystal's gap in r²SCAN+rVV10 is too narrow.", "The strongest bonds set the cubic forces' share, which says little of a loosely held atom.", "The carriers' medians are weighted by the heat that each mode carries, and that of the free path needn't be the product of the other two. These medians follow whichever modes still carry the heat, so more scattering can raise them.", "Branches are counted from the lowest at each wavevector.", "The phonons' mesh has 1,210 wavevectors, and a listed mode's share of the heat is that of all its equivalent wavevectors together. The modes nearest Γ also stand for the longer waves that the mesh misses, so their shares, and those of the lowest frequencies, depend on the mesh.", "Tunnelling between branches is in the conductivity, and is left out of the shares of the heat and of the medians.", "The grains' walls are taken to scatter every phonon. The values by axis within one grain have the bulk crystal's tunnelling.", "Wavevectors q are in the reciprocal axes of the conventional cell.", "The values leave out spin–orbit coupling.", "The remaining notes are on the crystal's structure and ground state.", "The ground state's two gaps alone don't show whether spin–orbit coupling has inverted the bands.", "With spin–orbit coupling a gap in r²SCAN+rVV10 is usually too narrow, unless the bands are inverted, so it needn't be nearer the real one than the gap without."], "caution": "The crystal's structure or ground state is in some doubt; see the notes after the results.", "structure": {"cell": {"a": 5.852, "c": 11.732}, "sites": [["Cd", "2a", 0, 0, 0], ["Ga", "4d", 0, 0.5, 0.25], ["Sn", "2b", 0, 0, 0.5], ["As", "8i", 0.2502, 0.2502, 0.1346]], "relaxed_in": "r²SCAN+rVV10", "starting_structure": "a calculated one from the Alexandria database"}, "values": {"conductivity_W_per_m_K": 12, "conductivity_by_axis_W_per_m_K": {"a": 12, "b": 12, "c": 10}, "isotopically_pure_conductivity_W_per_m_K": 12, "conductivity_in_100_nm_grains_W_per_m_K": 4.9, "conductivity_by_axis_within_one_100_nm_grain_W_per_m_K": {"a": 5.3, "b": 5.3, "c": 4.0}, "frequency_below_which_heat_is_carried_in_100_nm_grains_cm-1": {"50%": 58, "90%": 133}, "percent_of_heat_by_the_lowest_three_branches_in_100_nm_grains": 49, "lattice_thermal_diffusivity_mm2_per_s": 7.4, "isochoric_heat_capacity_MJ_per_m3_K": 1.55, "heat_carriers": {"median_free_path_nm": 190, "median_speed_km_per_s": 2.3, "median_lifetime_ps": 82, "percent_of_heat_capacity_that_carries_half_the_heat": 0.82}, "frequency_below_which_heat_is_carried_cm-1": {"50%": 37, "90%": 103}, "percent_of_heat_by_frequency_cm-1": {"0 to 20": 12, "20 to 40": 43, "40 to 60": 21, "60 to 80": 7, "80 to 100": 6, "100 to 120": 5, "120 to 140": 3, "over 140": 4}, "percent_of_heat_by_branch": {"1": 28, "2": 23, "3": 24, "4": 2, "5": 2, "6": 2, "7 to 24": 20}, "modes_that_carry_the_most_heat": [{"branch": 3, "at": "q = (1/11, 0, 0)", "equivalent_wavevectors": 4, "frequency_cm-1": 21, "speed_km_per_s": 4.1, "lifetime_ps": 280, "percent_of_heat": 4.9}, {"branch": 3, "at": "q = (1/11, 0, 1/5)", "equivalent_wavevectors": 8, "frequency_cm-1": 35, "speed_km_per_s": 4.3, "lifetime_ps": 130, "percent_of_heat": 4.6}, {"branch": 3, "at": "q = (0, 0, 1/5)", "equivalent_wavevectors": 2, "frequency_cm-1": 24, "speed_km_per_s": 4.2, "lifetime_ps": 280, "percent_of_heat": 3.0}, {"branch": 1, "at": "q = (1/11, 0, 1/5)", "equivalent_wavevectors": 8, "frequency_cm-1": 15, "speed_km_per_s": 1.9, "lifetime_ps": 400, "percent_of_heat": 2.9}, {"branch": 1, "at": "q = (1/11, 0, 0)", "equivalent_wavevectors": 4, "frequency_cm-1": 14, "speed_km_per_s": 2.6, "lifetime_ps": 360, "percent_of_heat": 2.6}, {"branch": 3, "at": "q = (1/11, 1/11, 1/5)", "equivalent_wavevectors": 8, "frequency_cm-1": 43, "speed_km_per_s": 4.3, "lifetime_ps": 81, "percent_of_heat": 2.6}, {"branch": 2, "at": "q = (1/11, 0, 0)", "equivalent_wavevectors": 4, "frequency_cm-1": 15, "speed_km_per_s": 2.7, "lifetime_ps": 300, "percent_of_heat": 2.3}, {"branch": 3, "at": "q = (1/11, 1/11, 0)", "equivalent_wavevectors": 4, "frequency_cm-1": 33, "speed_km_per_s": 4.3, "lifetime_ps": 130, "percent_of_heat": 2.1}], "heat_capacity_weighted_anharmonic_linewidth_percent_of_frequency": 0.96, "cubic_forces_at_classical_thermal_displacements_percent_of_harmonic": 17, "four_phonon_percent_of_heat_carrying_phonons_scattering": 13, "tunnelling_percent_of_conductivity": 1}, "ground_state": {"method": "r²SCAN+rVV10", "program": "dft", "energy_above_hull_meV_per_atom": 24, "magnetic_order": "none"}, "notes_on_the_results": {"notes": ["The conductivity would be 16% higher without four-phonon scattering, and 1% lower in the relaxation-time approximation.", "Our own correction for the longest sound waves, which phono3py's mesh samples poorly, gives 13% of the conductivity.", "By the fitted force constants, the lowest optical mode at Γ is 57 cm⁻¹, moving the atoms mostly perpendicular to c, with 36% of its kinetic energy on As, 32% on Cd and 28% on Ga; and the lowest mode of the waves that double the cell, at q = (1/2, 1/2, 0), is 43 cm⁻¹, moving the atoms mostly perpendicular to c, with 42% of its kinetic energy on Cd, 33% on As and 24% on Sn.", "A separate calculation of its harmonic spectrum, by frozen waves, found no imaginary mode at its own wavevectors.", "The remaining notes are on the crystal's structure and ground state.", "In r²SCAN+rVV10, a gap as narrow as this crystal's is often half the real one, or less."]}, "run_times": {"this_property": ["Drawing of randomly displaced supercells: 1 s on 4 vCPUs (Intel Xeon).", "r²SCAN+rVV10 single point, 144 runs: from 14 s (24 atoms, 32 k-points) to 77 s (40 atoms, 60 k-points) on 16 vCPUs (AMD EPYC), summing to 71 min.", "phono3py and FourPhonon, phonon Boltzmann transport with three-phonon scattering and randomly sampled four-phonon processes, after a fit of force constants to given forces (8 atoms, 1,210 three-phonon q-points): 3.5 min on 16 vCPUs (Intel Xeon).", "Together these used 20 vCPU-hours."]}}